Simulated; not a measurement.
{"formula": "Zn2SiO4", "space_group": "Pnma", "property": "core-level binding energy in X-ray photoemission", "of": {"line": "Si 2p3/2"}, "method": {"name": "HSE06 without the valence electrons' spin–orbit coupling, with a core electron taken out of one atom in a supercell of 56 atoms, and the valence electrons relaxed (ΔSCF)", "program": "dft", "known_error": "In our tests without moments, this calculation in HSE06 missed 25 measured lines of B to Ti by 0.45 eV on average, mostly on the low side."}, "notes": ["The hole leaves the supercell charged. The DFT code adds 0.76 eV for its periodic images, with the electrons' permittivity of 3.0 that it gives in r²SCAN.", "Counted from the valence band's top, an energy tells as much of that top as of the atom's charge, and a spectrum that is counted from the Fermi level would lie higher.", "The energies are the calculation's own, with no measured line to set their scale. In the supercell, the DFT code's search for a lower state of the electrons was off. Satellites, vibrations and surfaces are left out.", "The remaining notes are on the crystal's structure and ground state.", "The measured crystal that matches it was made under high pressure, and may be only metastable at normal pressure.", "A real form can lie above another if it is made at high pressure or temperature. DFT can also misrank two forms, as r²SCAN puts rutile above anatase, and hcp Co above bcc.", "The gap in r²SCAN is typically 20 to 30% too narrow, by our tests."], "caution": "The crystal's structure or ground state is in some doubt; see the notes after the results.", "structure": {"cell": {"a": 10.279, "b": 6.657, "c": 5.064}, "sites": [["Zn", "8d", 0.156, 0.0004, 0.1755], ["Si", "4c", 0.4079, 0.25, 0.1767], ["O", "4c", 0.0606, 0.25, 0.2383], ["O", "4c", 0.3878, 0.25, 0.8567], ["O", "8d", 0.1629, 0.5497, 0.795]], "relaxed_in": "r²SCAN", "starting_structure": "a measured one from the Crystallography Open Database"}, "values": {"binding_energy_from_the_valence_band_top_eV": 98.4, "counted_from": "the valence band's top"}, "ground_state": {"method": "r²SCAN", "program": "dft", "energy_above_hull_meV_per_atom": 14, "magnetic_order": "none"}, "notes_on_the_results": {"notes": ["The same calculation in plain r²SCAN gives 101.05 eV. Part of that difference is the core's own, and alike in all of the element's crystals.", "The remaining notes are on the crystal's structure and ground state.", "The crystal lies 14 meV per atom above another structure of this formula, a measured one (COD 9007627) in space group R-3."]}, "run_times": {"this_property": ["HSE06 single point (28 atoms, 16 k-points): 22 s on 16 vCPUs (AMD EPYC).", "r²SCAN DFPT permittivity and Born charges with their ground state (28 atoms, 36 k-points, further k-points of its own for the field's response): 27 s on 16 vCPUs (AMD EPYC).", "pydefect, image-charge correction: 2 s on 4 vCPUs (AMD EPYC).", "HSE06 ΔSCF core-level binding energy from a ground state and a spin-polarised core-hole run (56 atoms, 8 k-points): 13 min on 16 vCPUs (AMD EPYC).", "r²SCAN single point (28 atoms, 16 k-points): 9 s on 4 vCPUs (AMD EPYC).", "r²SCAN ΔSCF core-level binding energy from a ground state and a spin-polarised core-hole run (56 atoms, 8 k-points): 44 s on 16 vCPUs (AMD EPYC).", "Together these used 3.9 vCPU-hours."]}}